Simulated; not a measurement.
{"formula": "UNiGa", "space_group": "P-62m", "property": "surface energy and work function", "of": {"face": "(1 1 -2 1)", "terminations": ["Ga, with Ni at 0.10 Å beneath it as cut", "2 Ni, with 2 U at 0.18 Å beneath it as cut"]}, "method": {"name": "r²SCAN on a slab", "program": "dft", "known_error": "In our r²SCAN tests on four faces of Fe and Ni, work functions were 0.25 to 1.0 eV too low, and Fe's mean surface energy matched measurement; other magnets' are untested."}, "notes": ["The slab was started in the crystal's magnetic order, and no other was tried at the face.", "Its f electrons can settle in other orbitals than the crystal's, which isn't checked directly. In our tests that moved a metal's surface energy by about 0.1 J/m², and made an oxide's far too high.", "The surface stress is rough: in our test on one face of a metal, it went from 0.8 to 1.9 N/m with the mesh and the thickness.", "The moments are sizes, for each element's outermost atoms, however deep those lie. Each is within a sphere whose radius is about 0.4 of its atom's shortest bond, so a change in that bond at the face changes the value by that alone.", "The slab's two sides differ, so its energy and stress are their means, and any pair of numbers is in the order of the terminations.", "The slab is bare and stoichiometric. A learned potential (PET-OMat) chose its cut and starting positions, from which r²SCAN relaxed it, with its middle held. A reconstruction may have been missed, and no other thickness was tried.", "The values leave out spin–orbit coupling.", "The remaining notes are on the crystal's structure and ground state.", "A partly filled 5f shell has several states in r²SCAN, and a calculation can end in one that is up to 0.1 eV per atom above the lowest, with another gap and another ranking of the magnetic orders. In our tests, r²SCAN's volumes for metals with moments on uranium ran from 4% too small to 7% too large.", "DFT can miss strong correlation in the 5f bands of uranium, so the real states at the Fermi level may be quite different.", "r²SCAN can give a metal moments that are too large, or that the real one lacks, and can choose the wrong order."], "caution": "The crystal's structure or ground state is in some doubt; see the notes after the results.", "structure": {"cell": {"a": 6.742, "c": 3.962}, "sites": [["U", "3f", 0.4287, 0, 0], ["Ni", "1a", 0, 0, 0], ["Ni", "2d", "1/3", "2/3", 0.5], ["Ga", "3g", 0.7656, 0, 0.5]], "relaxed_in": "r²SCAN", "starting_structure": "a measured one from the Crystallography Open Database", "slab": {"atoms": 54, "thickness_A": 15.4, "surface_cell": {"a": 7.81, "b": 7.81, "gamma": 83.7}}}, "values": {"mean_surface_energy_J_per_m2": 1.42, "work_function_eV": [3.75, 3.25], "mean_tensile_surface_stress_averaged_over_directions_N_per_m": 1.5, "outer_atoms_move_out_from_slab_middle_A": [{"Ga": -0.08}, {"Ni": -0.33}], "moment_within_spheres_of_topmost_atoms_μB": [{"U": 2.42}, {"U": 2.35}], "their_moment_within_spheres_in_the_crystal_μB": [{"U": 1.87}, {"U": 1.95}]}, "ground_state": {"method": "r²SCAN", "program": "dft", "energy_above_hull_meV_per_atom": 0, "magnetic_order": "antiferromagnetic"}, "notes_on_the_results": {"notes": ["The cut breaks 14.8 U–Ga (3.01 to 3.20 Å), 11.5 U–Ni (2.81 to 2.94 Å), 8.2 Ni–Ga (2.52 to 2.65 Å), 6.6 U–U (3.47 to 3.48 Å) and 3.3 Ga–Ga (2.75 Å) bonds per nm², for the two new faces together.", "The remaining notes are on the crystal's structure and ground state.", "The ground state's moments on uranium are the spins alone, without the orbital moments that spin–orbit coupling brings. The real moments on uranium, and their order, may be quite different, and in many such metals they vanish.", "In its magnetic order, a distortion strains the crystal by up to 0.4% and shifts atoms by up to 0.03 Å, which is averaged out in the structure that is given.", "Spin–orbit coupling takes the ground state's density of states at the Fermi level from 0.51 to 0.76 per eV per atom. So large a change may come from a sharp peak, and is then unreliable."]}, "run_times": {"this_property": ["The learned potential PET-OMat, first guess at the structure, which DFT may not use (18 atoms): 10 s on 4 vCPUs (AMD EPYC).", "The learned potential PET-OMat, screening and relaxations of candidate slabs, 3 runs (at most 96 atoms): from 25 s (1 face) to 5.5 min (9 faces) on 16 vCPUs (AMD EPYC), summing to 8.1 min.", "r²SCAN relaxation in a fixed cell, 3 runs (spin-polarised, cell with vacuum): from 4.7 min (36 atoms, 25 k-points, 5 steps) to 19 min (54 atoms, 24 k-points, 5 steps) on 16 vCPUs (AMD EPYC), summing to 39 min.", "r²SCAN single point, 6 runs (spin-polarised): from 3.3 min (18 atoms, 588 k-points) to 13 min (54 atoms, 49 k-points, cell with vacuum) on 16 vCPUs (AMD EPYC), summing to 41 min.", "r²SCAN relaxation in a fixed cell, with its SCF unconverged, 2 runs (72 atoms, 15 k-points, spin-polarised, cell with vacuum): 2.7 to 4.5 h each on 16 vCPUs (AMD EPYC).", "r²SCAN relaxation in a fixed cell, out of memory (72 atoms, 15 k-points, spin-polarised, cell with vacuum): 2 s on 32 vCPUs (AMD EPYC).", "Together these used 139 vCPU-hours.", "These runs were for 4 cuts of its faces together."]}}